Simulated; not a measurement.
{"formula": "BaSrBiSbO6", "space_group": "P-1", "property": "dielectric response", "method": {"name": "r²SCAN perturbation theory, at 0 K", "program": "dft", "known_error": "In our tests of r²SCAN on salts of Pb or Bi, without spin–orbit coupling, the static permittivity was typically 17% from the measured one and up to 68% (12 crystals), and no electronic permittivity under 10 was compared with a measurement."}, "notes": ["The indices and the reflectance, at normal incidence, hold well below the gap and above the vibrations, and the polarisability is by Clausius and Mossotti's relation. A single permittivity is a mean over directions, and the single index and the reflectance follow from the mean electronic permittivity. The principal indices are listed lowest first, and the birefringence is their spread.", "Tensors have x along a and y in the plane of a and b, and a Born tensor is that of the atom at its site's listed position, with a row for each direction of the field. An element's sites are numbered in the structure's order.", "The listed frequencies are harmonic, at Γ and transverse, with each degenerate set given once. Stability away from Γ wasn't calculated.", "The remaining notes are on the crystal's structure and ground state.", "With spin–orbit coupling a gap in r²SCAN is usually too narrow, so it needn't be nearer the real one than the gap without."], "caution": "Some of these results are doubtful; see the notes after them.", "values": {"static_permittivity": 28.0, "electronic_permittivity": 4.77, "ionic_permittivity": 23.2, "refractive_index": 2.18, "principal_refractive_indices": [2.171, 2.182, 2.202], "birefringence": 0.031, "reflectance_below_the_gap": 0.138, "electronic_polarisability_Å3_per_formula_unit": 20.3, "static_permittivity_tensor": [[25.8, -2.4, 0.2], [-2.4, 27.9, 0.5], [0.2, 0.5, 30.2]], "electronic_permittivity_tensor": [[4.81, 0.02, 0.04], [0.02, 4.76, 0.04], [0.04, 0.04, 4.75]], "born_charges_e": [{"site": "Ba", "mean": 2.7, "tensor": [[2.77, -0.08, 0.07], [-0.11, 2.65, -0.03], [0.04, -0.02, 2.69]]}, {"site": "Sr", "mean": 2.54, "tensor": [[2.62, 0.16, 0], [0.17, 2.57, 0.03], [-0.03, 0.06, 2.44]]}, {"site": "Bi1", "mean": 4.79, "tensor": [[4.83, 0.24, 0.31], [-0.05, 4.79, -0.1], [-0.3, 0.07, 4.75]]}, {"site": "Bi2", "mean": 4.82, "tensor": [[4.93, -0.11, 0.5], [0.07, 4.66, 0.15], [0.03, 0.29, 4.87]]}, {"site": "Sb1", "mean": 5.67, "tensor": [[5.47, 0.3, -0.88], [-0.28, 5.85, 0.18], [0.76, 0, 5.68]]}, {"site": "Sb2", "mean": 5.7, "tensor": [[5.77, -0.49, -0.65], [0.43, 5.66, 0.11], [0.52, -0.44, 5.68]]}, {"site": "O1", "mean": -2.61, "tensor": [[-1.88, 0, -0.09], [0.08, -1.84, -0.02], [-0.17, -0.02, -4.1]]}, {"site": "O2", "mean": -2.63, "tensor": [[-2.95, -1.13, 0.12], [-1.16, -3.08, 0.05], [-0.07, 0.16, -1.87]]}, {"site": "O3", "mean": -2.65, "tensor": [[-3.1, -1.15, 0.11], [-1.19, -3.0, -0.08], [-0.06, -0.02, -1.86]]}, {"site": "O4", "mean": -2.6, "tensor": [[-2.98, 1.08, 0.08], [1.17, -3.0, 0], [-0.07, -0.05, -1.82]]}, {"site": "O5", "mean": -2.61, "tensor": [[-2.93, 1.15, 0.12], [1.09, -3.06, -0.07], [0.02, -0.09, -1.83]]}, {"site": "O6", "mean": -2.64, "tensor": [[-2.05, 0, -0.06], [-0.13, -1.72, -0.06], [-0.15, 0.05, -4.15]]}], "infrared_active_frequencies_cm-1": [63, 68, 71, 91, 97, 104, 116, 119, 124, 129, 142, 146, 148, 164, 167, 218, 226, 246, 254, 263, 282, 305, 313, 322, 334, 344, 399, 491, 495, 496, 506, 518, 528], "permittivity_that_each_adds": [0.43, 0.82, 0.35, 0.85, 0.25, 0.42, 0.41, 0.46, 0.18, 0.55, 4.75, 2.72, 3.11, 2.27, 0.18, 0.1, 0.03, 0.06, 0.03, 0.2, 0.02, 0.91, 1.0, 0.92, 0.32, 0.04, 0.01, 0.24, 0.4, 0.29, 0.29, 0.33, 0.26], "other_optical_frequencies_cm-1": [68, 79, 99, 104, 112, 122, 129, 133, 154, 175, 220, 222, 317, 341, 355, 366, 374, 403, 511, 521, 525, 635, 670, 675], "highest_polar_longitudinal_frequency_cm-1": 659}, "structure": {"cell": {"a": 5.999, "b": 6.007, "c": 8.468, "alpha": 89.58, "beta": 89.41, "gamma": 89.85}, "sites": [["Ba", "2i", 0.0041, 0.5198, 0.2505], ["Sr", "2i", 0.4905, 0.0302, 0.2476], ["Bi", "1a", 0, 0, 0], ["Bi", "1h", 0.5, 0.5, 0.5], ["Sb", "1b", 0, 0, 0.5], ["Sb", "1e", 0.5, 0.5, 0], ["O", "2i", 0.0861, 0.9965, 0.7289], ["O", "2i", 0.2075, 0.2542, 0.462], ["O", "2i", 0.2378, 0.299, 0.0275], ["O", "2i", 0.2557, 0.7955, 0.4502], ["O", "2i", 0.3098, 0.7691, 0.0454], ["O", "2i", 0.439, 0.5389, 0.77]], "relaxed_in": "r²SCAN", "starting_structure": "a calculated one from the Alexandria database"}, "ground_state": {"method": "r²SCAN", "program": "dft", "energy_above_hull_meV_per_atom": 19, "magnetic_order": "none"}, "notes_on_the_results": {"notes": ["The k-mesh may be coarse for the vibrations. It wasn't refined further, since a small error in their forces would change the static permittivity by under 4%.", "Of the 23.2 that the ions add to the mean permittivity, 4.75 comes from the vibration at 142 cm⁻¹ (kinetic energy 42% O, 26% Bi and 23% Sb), 3.11 from that at 148 cm⁻¹ (41% O, 25% Sb and 25% Bi) and 2.72 from that at 146 cm⁻¹ (40% Bi, 36% O and 10% Sb). The lowest vibration that adds 0.1 or more is at 63 cm⁻¹ (53% Bi, 26% Ba and 15% Sr), and adds 0.43. The polar vibrations' mean frequency, weighted by what each adds and taken over inverse squares, is 135 cm⁻¹.", "The lowest optical vibration's kinetic energy is 53% Bi, 26% Ba and 15% Sr, and the highest one's 100% O.", "The structure's symmetry forbids piezoelectricity.", "The remaining notes are on the crystal's structure and ground state.", "Without spin–orbit coupling, a wide gap in r²SCAN of an oxide of Bi is typically within about 10% of the measured edge of absorption."]}, "run_times": {"this_property": ["r²SCAN DFPT Γ-point phonons, permittivity and Born charges with their ground state (20 atoms, 36 k-points, further k-points of its own for the field's response): 81 s on 16 vCPUs (Intel Xeon)."]}}